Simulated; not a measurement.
{"formula": "SrIn2P2", "space_group": "R-3m", "property": "band gap under pressure", "method": {"name": "r²SCAN+rVV10, from cells of slightly less and more volume with the shape and atoms relaxed, at 0 K", "program": "dft", "known_error": "In our tests of r²SCAN on nine mostly stiff crystals without moments, the gap's dE/d ln V was on average 1.0 eV from the measured one and its dE/dP 7 meV per GPa, though a soft crystal's error per GPa can be many times that."}, "caution": "The crystal's structure or ground state is in some doubt; see the notes after the results.", "structure": {"cell": {"a": 4.111, "c": 26.749}, "sites": [["Sr", "3a", 0, 0, 0], ["In", "6c", 0, 0, 0.4481], ["P", "6c", 0, 0, 0.2609]], "relaxed_in": "r²SCAN+rVV10", "starting_structure": "a calculated one from the Alexandria database"}, "values": {"gap_slope_with_pressure_meV_per_GPa": 96.2, "gap_slope_with_log_volume_eV": -5.67, "least_direct_gap_slope_with_log_volume_eV": -5.67, "hydrostatic_bulk_modulus_GPa": 59.0}, "ground_state": {"method": "r²SCAN+rVV10", "program": "dft", "energy_above_hull_meV_per_atom": 0, "band_gap_eV": 0.7, "magnetic_order": "none"}, "notes_on_the_results": {"notes": ["With 2% less and more volume (steps of 0.02 in ln V), and the shape and atoms relaxed, the pressure changes by +1.23 and −1.13 GPa, which is a bulk modulus of 59.0 GPa. Each 1% of volume changes a by 0.33% and c by 0.33%.", "The r²SCAN+rVV10 gap changes by +115 meV when squeezed and by −112 meV when stretched, so dE/d ln V is −5.67 eV and dE/dP is 96.2 meV per GPa.", "The gap stays direct, so the least direct gap has nearly the same slope.", "The remaining notes are on the crystal's structure and ground state.", "At its size, the gap in r²SCAN+rVV10 is typically 20 to 40% too narrow, by our tests, and can be under half the real one."]}, "run_times": {"this_property": ["r²SCAN+rVV10 relaxation in a fixed cell, 5 runs (5 atoms, 392 k-points): from 5 s (1 step) to 9 s (4 steps) on 16 vCPUs (AMD EPYC), summing to 36 s.", "r²SCAN+rVV10 single point with band energies, 3 runs (5 atoms, 242 k-points, bands at 39 k-points): 6 to 8 s each on 4 vCPUs (AMD EPYC), summing to 21 s.", "Together these used 11 vCPU-minutes."]}}